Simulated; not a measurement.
{"formula": "La2YInO6", "space_group": "P2_1/c", "property": "effective masses", "method": {"name": "r²SCAN without spin–orbit coupling or phonons, as the bare bands' conductivity masses, averaged over each edge's carriers at 300 K", "program": "The DFT code and BoltzTraP2 26.3.1", "known_error": "In our tests against HSE06 with spin–orbit coupling, r²SCAN's mean masses were 8% off for the electrons of 12 semiconductors and 13% off for the holes of nine, which were mostly too light."}, "notes": ["A carrier's mass is the harmonic mean over directions.", "The distance to the next band is the least at one k-point, among the states within 0.1 eV of the edge.", "Coordinates of k are in the reciprocal axes of the conventional cell.", "The remaining notes are on the crystal's structure and ground state.", "The gap in r²SCAN is typically 20 to 30% too narrow, by our tests."], "structure": {"cell": {"a": 5.806, "b": 6.017, "c": 10.169, "beta": 124.36}, "sites": [["La", "4e", 0.2668, 0.0516, 0.7508], ["Y", "2a", 0, 0, 0], ["In", "2d", 0.5, 0, 0.5], ["O", "4e", 0.1321, 0.0521, 0.254], ["O", "4e", 0.2645, 0.6943, 0.0646], ["O", "4e", 0.3742, 0.1995, 0.0643]], "relaxed_in": "r²SCAN", "starting_structure": "a calculated one from the Alexandria database"}, "values": {"electron_mass_mₑ": 0.64, "electron_masses_by_direction_mₑ": {"at 15° from the normal to the ab plane": 0.66, "across that direction": 0.63}, "electron_density_of_states_mass_mₑ": 0.61, "effective_density_of_conduction_states_at_300_K_per_cm3": 1.2e+19, "conduction_bottom_at": "Γ", "distance_to_the_next_conduction_band_eV": 0.24, "hole_mass_mₑ": 1.8, "hole_masses_by_direction_mₑ": {"at 6° from a": 1.6, "along b": 1.7, "at 6° from the normal to the ab plane": 2.3}, "hole_density_of_states_mass_mₑ": 1.9, "effective_density_of_valence_states_at_300_K_per_cm3": 6.7e+19, "valence_top_at": "zone-boundary point k = (0.5, 0, 0)", "distance_to_the_next_valence_band_eV": 0.0}, "ground_state": {"method": "r²SCAN", "program": "dft", "energy_above_hull_meV_per_atom": 13, "magnetic_order": "none"}, "run_times": {"this_property": ["r²SCAN single point with band energies, 5 runs (20 atoms, 36 k-points): from 12 s (bands at 63 k-points) to 23 s (bands at 293 k-points) on 16 vCPUs (AMD EPYC), summing to 98 s.", "BoltzTraP2, band interpolation and Boltzmann transport (20 atoms, 11 bands, 570 irreducible k-points): 7 s on 4 vCPUs (AMD EPYC).", "Together these used 27 vCPU-minutes."]}}